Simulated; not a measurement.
{"formula": "Rb2Gd2Te3S", "space_group": "P3m1", "property": "electric field gradients and quadrupole couplings", "method": {"name": "r²SCAN+rVV10", "program": "dft", "known_error": "In our tests on 74 crystals, none a known magnet or with a U, 83 quadrupole couplings lay typically 10% from the measured ones, but small ones can be far off, and in four salts with nearly degenerate d orbitals Fe's Mössbauer splittings were mostly 1.6 to 3 times too large."}, "notes": ["The gradients are for atoms at rest. Vzz is the tensor's principal value of largest size. A coupling is the size of eQVzz/h, for the isotope's tabulated quadrupole moment Q (Stone, IAEA, INDC(NDS)-0833, 2021). A site's number counts its element's sites in the structure's order.", "Spin–orbit coupling is left out, which can move the gradients at and beside Gd and Te. In our tests it moved some heavy elements' by next to nothing, and Bi's in Bi₂Se₃ by over half.", "The gradient at Gd1 and Gd2 is less sure than the known error says: in our tests on three metals, Gd's was 0.4 to 1.6 times the measured one.", "The gradients are those of the magnetic state, whose order, uneven filling of the orbitals or slight distortion can give a site a gradient or an asymmetry that the structure's symmetry forbids. Where it makes a site's atoms differ, the largest is given. An NQR line leaves out the hyperfine field of that order, which would split it.", "The remaining notes are on the crystal's structure and ground state.", "The gap in r²SCAN+rVV10 is typically 20 to 30% too narrow, by our tests.", "With spin–orbit coupling a gap in r²SCAN+rVV10 is usually too narrow, so it needn't be nearer the real one than the gap without.", "r²SCAN+rVV10 can choose the wrong magnetic order, or give one to a crystal that really has none."], "caution": "The crystal's structure or ground state is in some doubt; see the notes after the results.", "structure": {"cell": {"a": 4.394, "c": 16.581}, "sites": [["Rb", "1a", 0, 0, 0], ["Rb", "1b", "1/3", "2/3", 0.4789], ["Gd", "1c", "2/3", "1/3", 0.2176], ["Gd", "1c", "2/3", "1/3", 0.7397], ["Te", "1a", 0, 0, 0.3262], ["Te", "1a", 0, 0, 0.6329], ["Te", "1b", "1/3", "2/3", 0.8469], ["S", "1b", "1/3", "2/3", 0.1374]], "relaxed_in": "r²SCAN+rVV10", "starting_structure": "a calculated one from the Open Quantum Materials Database"}, "values": {"sites": {"Rb1": {"Vzz_1e21_V_per_m2": -4.29, "asymmetry": 0.0, "Vzz_axis": "along c", "isotope": "87Rb", "quadrupole_coupling_size_MHz": 13.8, "highest_NQR_line_MHz": 6.92}, "Rb2": {"Vzz_1e21_V_per_m2": -4.67, "asymmetry": 0.0, "Vzz_axis": "along c", "isotope": "87Rb", "quadrupole_coupling_size_MHz": 15.1, "highest_NQR_line_MHz": 7.53}, "Gd1": {"Vzz_1e21_V_per_m2": 5.96, "asymmetry": 0.01, "isotope": "155Gd", "quadrupole_coupling_size_MHz": 183, "highest_NQR_line_MHz": 91.6}, "Gd2": {"Vzz_1e21_V_per_m2": -1.07, "asymmetry": 0.05, "isotope": "155Gd", "quadrupole_coupling_size_MHz": 32.7, "highest_NQR_line_MHz": 16.4}, "Te1": {"Vzz_1e21_V_per_m2": 0.75, "asymmetry": 0.01}, "Te2": {"Vzz_1e21_V_per_m2": 2.09, "asymmetry": 0.0}, "Te3": {"Vzz_1e21_V_per_m2": 1.97, "asymmetry": 0.0}, "S": {"Vzz_1e21_V_per_m2": -1.3, "asymmetry": 0.02, "isotope": "33S", "quadrupole_coupling_size_MHz": 2.19, "highest_NQR_line_MHz": 1.09}}}, "ground_state": {"method": "r²SCAN+rVV10", "program": "dft", "energy_above_hull_meV_per_atom": 30, "magnetic_order": "antiferromagnetic", "kind_of_order_is_decided_in_this_method": false}, "notes_on_the_results": {"notes": ["The remaining notes are on the crystal's structure and ground state.", "The magnetic order is undecided, since the lowest states are too close to rank with confidence.", "The gap depends on the order: in r²SCAN+rVV10 and on the same k-points, another state, with a net moment of 7.0 μB per formula unit, has a gap that is 0.28 eV narrower."]}, "run_times": {"this_property": ["r²SCAN+rVV10 single point with electric field gradients (16 atoms, 144 k-points, spin-polarised): 4.2 min on 16 vCPUs (Intel Xeon)."]}}